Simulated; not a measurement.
{"formula": "RbLiPuCl6", "space_group": "P-31c", "property": "magnetic ground state among collinear orders", "method": {"name": "r²SCAN+rVV10", "program": "dft", "known_error": "On compounds of Ce, Yb and the actinides in our tests, it told rightly whether a magnet has a net moment or is an antiferromagnet in 29 of 41, and gave moments to 30 of 43 that have no magnetic order."}, "notes": ["The moments are spins alone, and a site's is that within a sphere whose radius is about 0.4 of its atom's shortest bond.", "The values with spin–orbit coupling rest on a further run, with no atom moved and the spins started along c. All the others leave it out. A small change in an actinide's spin doesn't show that the coupling matters little.", "A partly filled 5f shell has several states in r²SCAN, and a calculation can end in one that is up to 0.1 eV per atom above the lowest, with another gap and another ranking of the magnetic orders.", "The moments on plutonium are the spins alone, without the orbital moment, which opposes the spin and is usually as large or larger. The real moments on plutonium, and their order, may be quite different, or they may vanish.", "r²SCAN puts the filled 5f levels of plutonium too high and the empty ones too low, so the real gap may be much wider than r²SCAN's, as it was by 1.5 to 2 eV in our tests of three dioxides.", "With spin–orbit coupling a gap in r²SCAN+rVV10 is usually too narrow, so it needn't be nearer the real one than the gap without."], "caution": "Some of these results are doubtful; see the notes after them.", "structure": {"cell": {"a": 6.701, "c": 14.197}, "sites": [["Rb", "2b", 0, 0, 0], ["Li", "2c", "1/3", "2/3", 0.25], ["Pu", "2d", "2/3", "1/3", 0.25], ["Cl", "12i", -0.0047, 0.3664, 0.6466]], "relaxed_in": "r²SCAN+rVV10", "starting_structure": "a calculated one from the Alexandria database"}, "values": {"magnetic_order": "ferromagnetic", "kind_of_order_is_decided_in_this_method": false, "net_moment_μB_per_formula_unit": 4.0, "magnetisation_T": 0.17, "site_moments_μB": {"Pu": 3.85}, "with_spin_orbit": {"sizes_of_spin_moments_μB": {"Pu": 3.67}, "net_spin_moment_μB_per_formula_unit": 3.86}, "without_it_on_the_same_k_points": {"sizes_of_spin_moments_μB": {"Pu": 3.85}, "net_spin_moment_μB_per_formula_unit": 4.0}, "list_of_orders_from_another_structure_or_filling": [{"order": "spins opposed in 2/3 of the Pu–Pu pairs at 6.68 Å and 1/3 at 8.13 Å", "energy_meV_per_magnetic_atom": -218}, {"order": "spins opposed in 2/3 of the Pu–Pu pairs at 6.68 Å and half at 8.13 Å", "energy_meV_per_magnetic_atom": -218}, {"order": "spins opposed in 2/3 of the Pu–Pu pairs at 6.68 Å and 2/3 at 8.13 Å", "energy_meV_per_magnetic_atom": -212}, {"order": "parallel spins", "energy_meV_per_magnetic_atom": 0}]}, "ground_state": {"method": "r²SCAN+rVV10", "program": "dft", "energy_above_hull_meV_per_atom": 27}, "notes_on_the_results": {"notes": ["By their coarse meshes of k-points, the list's energies can be several meV off.", "The magnetic order is undecided, since the lowest states are too close to rank with confidence. One of them has opposed spins and no net moment, and the values are for another.", "This is the lowest state found from six collinear starts. The list's distances and energies, per Pu, are from rougher runs with fewer k-points, on the structure to which parallel spins first relaxed. With the two compared states relaxed and with the full k-points, the best other state (spins opposed in none of the pairs at 6.68 Å and all at 8.13 Å) lies within 0.1 meV per Pu of it. The list leaves out further states, from 0.0 up.", "Parallel spins gain 223 meV per Pu by a distortion that changes the crystal's symmetry, to which an opposed order led, and the comparison allows for that. Much of that gain may come from another filling of the f orbitals, and not from the atoms' moves.", "A distortion to a lower symmetry strains the crystal by up to 1.3% and shifts atoms by up to 0.06 Å, which is averaged out in the structure that is given.", "The list is from before parallel spins gained 223 meV per Pu, so its differences hold much of that gain, and aren't couplings of the spins.", "A run with spin–orbit coupling can settle in several states, so it was started both afresh and from the saved density of a run without the coupling. The two ended 2 meV per Pu atom apart, which is too close to rank. The values with the coupling are those of the start from the density, and the fresh start had a gap of 1.33 eV. These starts can't rule out a still lower state. Each run that read the density was on the DFT code, and its time includes a repeat of the run that saved it."]}}